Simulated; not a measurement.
{"formula": "Rb2Pd4U6S17", "space_group": "P4/mnc", "property": "orbital make-up of the electronic states", "method": {"name": "r²SCAN, with Löwdin's projections of the states", "program": "our DFT code", "known_error": "In our tests on 61 crystals, our DFT code and VASP agreed within 0.05 eV on a centre and 1 point on a share nine times in ten, but another choice of orbitals often changes a share by 10 to 60% of itself, and typically moves a centre by 0.1 eV, or by 0.3 for an early metal's d and 0.7 for a metal's p."}, "notes": ["Our DFT code projects the states on free atoms' orbitals, made orthogonal by Löwdin's method, and our own script averages over energy, so counts and shares are approximate.", "A shell's centre is the mean energy of the middle 80% of its filled states, over all its element's atoms, and its marks are the means around their 10% and 90% points. Its count includes its share of the bonds, so a formally empty shell has one too.", "Energies are from the valence-band top, and states are counted down to −12 eV, or −17 for Rb 4p, U 6d and S 3p. A shell may have gaps between its marks, so its centre is a mean and needn't be a level. Weight in a distant band can pull a mark far out, and the centre too.", "In reality the 5f states of U are much changed by spin–orbit coupling and by correlation, which are left out, so their figures are only a rough guide.", "The shares of the highest filled and the lowest empty state are means over any states that are degenerate with them. Those within 0.3 eV can differ, since a flatter band nearby can outweigh that state.", "The rest of the states lies in shells that aren't named, such as most elements' outer s, or in no orbital, as between the atoms. Most metals' empty p shells aren't projected on, so their neighbours' counts and shares take in part of that weight.", "The d shell of U is wide enough to take in part of the neighbours' states, so its weight in the filled states can be too high.", "These states are calculated without spin–orbit coupling, which would split Rb 4p.", "The remaining notes are on the crystal's structure and ground state.", "A partly filled 5f shell has several states in r²SCAN, and a calculation can end in one that is up to 0.1 eV per atom above the lowest, with another gap and another ranking of the magnetic orders.", "The ground state's moments on uranium are the spins alone, without the orbital moments that spin–orbit coupling brings. The real moments on uranium, and their order, may be quite different, or they may vanish.", "r²SCAN puts the filled 5f levels of uranium too high and the empty ones too low, so the real gap may be much wider than r²SCAN's.", "r²SCAN can choose the wrong magnetic order, or give one to a crystal that really has none."], "caution": "The crystal's structure or ground state is in some doubt; see the notes after the results.", "values": {"filled_shells": {"Rb 4p": {"electrons_per_atom": 6.0, "centre_eV": -11.01, "lower_mark_eV": -11.1, "upper_mark_eV": -11.0}, "Pd 4d": {"electrons_per_atom": 8.8, "centre_eV": -3.35, "lower_mark_eV": -5.2, "upper_mark_eV": -1.5}, "U 6d": {"electrons_per_atom": 2.4, "centre_eV": null, "lower_mark_eV": null, "upper_mark_eV": -2.0}, "U 5f": {"electrons_per_atom": 2.8, "centre_eV": -0.98, "lower_mark_eV": -3.0, "upper_mark_eV": -0.2}, "S 3p": {"electrons_per_atom": 4.4, "centre_eV": -3.15, "lower_mark_eV": -5.1, "upper_mark_eV": -1.4}}, "shares_within_0.3_eV_of_the_valence_band_top_percent": {"U 5f": 79, "S 3p": 16, "U 6d": 2, "Pd 4d": 2, "the rest": 2}, "shares_within_0.3_eV_of_the_conduction_band_bottom_percent": {"U 5f": 76, "S 3p": 11, "U 6d": 6, "Pd 4d": 5, "the rest": 2}, "shares_of_the_highest_filled_state_percent": {"U 5f": 76, "S 3p": 22, "the rest": 2}, "shares_of_the_lowest_empty_state_percent": {"U 5f": 75, "S 3p": 11, "Pd 4d": 6, "U 6d": 6, "the rest": 2}, "other_spins_edge_below_the_valence_band_top_eV": 0.87, "other_spins_edge_above_the_conduction_band_bottom_eV": 0.38, "top_and_bottom_have_opposite_spins": false}, "structure": {"cell": {"a": 10.39, "c": 12.869}, "sites": [["Rb", "4e", 0, 0, 0.283], ["Pd", "8h", 0.1452, 0.4307, 0], ["U", "4d", 0, 0.5, 0.25], ["U", "8h", 0.1204, 0.7584, 0], ["S", "2a", 0, 0, 0], ["S", "16i", 0.0761, 0.7079, 0.3698], ["S", "16i", 0.09, 0.2789, 0.1306]], "relaxed_in": "r²SCAN", "starting_structure": "a calculated one from the Materials Project"}, "ground_state": {"method": "r²SCAN", "program": "our DFT code", "energy_above_hull_meV_per_atom": 0, "magnetic_order": "ferromagnetic"}, "notes_on_the_results": {"notes": ["Part of U 6d lies far down, among the s bands, which pull its lower mark down to −12.9 eV, and can pull its centre too, which comes out at −5.13 eV, so neither is given as a value.", "The highest energy at which Rb 4p holds most of the states is −10.92 eV, and the next band begins 4.85 eV above that.", "The remaining notes are on the crystal's structure and ground state.", "The ground state's band edges weren't searched for again with spin–orbit coupling, so its gap with that may be too wide."]}, "run_times": {"this_property": ["Our DFT code, r²SCAN single point with density of states (58 atoms, 3×3×3 k-mesh, 180-point k-mesh for the density of states, spin-polarised): 14 min on 16 vCPUs (Intel Xeon)."]}}